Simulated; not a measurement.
{"formula": "C9H4ClErN2O8", "space_group": "P-1", "property": "effective masses", "method": {"name": "r²SCAN+rVV10 without spin–orbit coupling or phonons, as the bare bands' conductivity masses, averaged over each edge's carriers at 300 K", "program": "Our DFT code and BoltzTraP2 26.3.1"}, "notes": ["A carrier's mass is the harmonic mean over directions.", "The distance to the next band is the least at one k-point, among the states within 0.1 eV of the edge.", "A density-of-states mass gives the effective density of states at 300 K, and can lie under the conductivity mass where a band isn't parabolic.", "Real 4f levels, which are left out, can lie within the gap, and then take the place of a band edge.", "Values are capped at 50 mₑ. A heavier mass is only rough, and the interpolation's noise can make it far too light.", "Coordinates of k are in the reciprocal axes of the conventional cell.", "The remaining notes are on the crystal's structure and ground state.", "Er is calculated as trivalent, with its 4f electrons held in the core, so their moment and levels are left out. Its PAW file is pslibrary's, regenerated with an added f projector that was set by agreement with VASP.", "The gap in r²SCAN+rVV10 is usually too narrow, but the 4f levels that are left out, above all Pr's and Tb's, can really lie inside a wide gap, and make the real one narrower still."], "caution": "Some of these results are doubtful; see the notes after them.", "values": {"electron_mass_mₑ": 16, "electron_masses_by_direction_mₑ": {"at 24° from the normal to the bc plane": 13, "at 19° from [110]": 17, "at 9° from [011]": 20}, "electron_mass_within_layers_mₑ": 15, "electron_density_of_states_mass_mₑ": 8.8, "effective_density_of_conduction_states_at_300_K_per_cm3": 6.6e+20, "conduction_bottom_at": "zone-boundary point k = (0, 0.5, 0)", "distance_to_the_next_conduction_band_eV": 0.12, "hole_mass_mₑ": 13, "hole_masses_by_direction_mₑ": {"along a": 5.2, "at 12° from the normal to the ab plane": 30, "at 3° from the normal to the ac plane": "over 50"}, "hole_mass_within_layers_mₑ": 10, "hole_density_of_states_mass_mₑ": 14, "effective_density_of_valence_states_at_300_K_per_cm3": 1.4e+21, "valence_top_at": "zone-boundary point k = (0, 0.5, 0)", "distance_to_the_next_valence_band_eV": 0.0}, "structure": {"cell": {"a": 6.908, "b": 7.951, "c": 11.172, "alpha": 101.61, "beta": 109.79, "gamma": 96.83}, "sites": [["Er", "2i", 0.1469, 0.3278, 0.0558], ["C", "2i", 0.0932, 1.0034, 0.1911], ["C", "2i", 0.1699, 0.9586, 0.3204], ["C", "2i", 0.2037, 0.0989, 0.4272], ["C", "2i", 0.1986, 0.6384, 0.2364], ["C", "2i", 0.2063, 0.791, 0.339], ["C", "2i", 0.269, 0.073, 0.5532], ["C", "2i", 0.2755, 0.7661, 0.466], ["C", "2i", 0.3038, 0.9062, 0.5697], ["C", "2i", 0.3847, 0.0972, 0.7592], ["O", "2i", 0.0714, 0.0893, 0.9009], ["O", "2i", 0.1278, 0.6314, 0.1112], ["O", "2i", 0.1697, 0.719, 0.9013], ["O", "2i", 0.1914, 0.1419, 0.183], ["O", "2i", 0.1943, 0.5433, 0.7117], ["O", "2i", 0.2607, 0.5052, 0.2672], ["O", "2i", 0.2908, 0.4527, 0.9104], ["O", "2i", 0.5, 0.6982, 0.8936], ["N", "2i", 0.3198, 0.1895, 0.6736], ["N", "2i", 0.3758, 0.9265, 0.7032], ["H", "2i", 0.1813, 0.2267, 0.4118], ["H", "2i", 0.3103, 0.6408, 0.48], ["H", "2i", 0.4452, 0.8419, 0.7516], ["H", "2i", 0.4402, 0.1471, 0.8648], ["Cl", "2i", 0.2837, 0.5985, 0.8504]], "relaxed_in": "r²SCAN+rVV10", "starting_structure": "a measured one from the Crystallography Open Database"}, "ground_state": {"method": "r²SCAN+rVV10", "program": "our DFT code", "energy_above_hull_meV_per_atom": 513, "magnetic_order_without_4f_moments": "none"}, "notes_on_the_results": {"notes": ["Holes, whose edge lies at the zone-boundary point k = (0, 0.5, 0): 5.23 mₑ along a, 30.4 at 12° from the normal to the ab plane and 270 at 3° from the normal to the ac plane, with a harmonic mean of 13.2. Within the layers the mass runs from 5.23 mₑ along a to 200 at 7° from b, with a harmonic mean of 10.2, or 9.46 with the heavier counted as 50. Their density-of-states mass, with all bands and valleys, is 14.4 mₑ. At the edge's own wavevector, the next band lies 0.01 eV lower. Among the states within 0.1 eV of the edge, that vertical distance falls to zero."], "on_the_method": {"known_error": "We have no test on bands as narrow as its electrons' and holes', whose masses depend strongly on the functional, and whose real carriers often hop as small polarons."}}, "run_times": {"this_property": ["Our DFT code, r²SCAN+rVV10 single point with band energies, 5 runs (50 atoms, 24 k-points): from 12 s (bands at 1 k-point) to 75 s (bands at 320 k-points) on 16 vCPUs (AMD EPYC), summing to 3.9 min.", "BoltzTraP2, band interpolation and Boltzmann transport (50 atoms, 6 bands, 329 irreducible k-points): 3 s on 4 vCPUs (Intel Xeon).", "Together these used 63 vCPU-minutes."]}}